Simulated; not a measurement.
{"formula": "BaNiN3", "space_group": "C2/m", "property": "lattice thermal conductivity", "of": {"temperature_K": 300}, "method": {"name": "the phonons' Boltzmann equation with three-phonon, four-phonon and isotope scattering, and wave-like tunnelling between branches, on forces from r²SCAN", "program": "The DFT code, phono3py 4.13 and FourPhonon 1.3, with our own scripts for the force constants", "known_error": "In our tests near 300 K, some in PBEsol, crystals that were too anharmonic for this method or had imaginary modes came out at 0.3 to 4 times the measured value."}, "notes": ["The crystal is taken as perfectly ordered, and any mixing of its elements on one kind of site, as in a solid solution, would usually lower the conductivity, and greatly if their masses differ widely.", "Wavevectors q are in the reciprocal axes of the conventional cell."], "caution": "Some of these results are doubtful; see the notes after them.", "values": {"conductivity_W_per_m_K": null}, "structure": {"cell": {"a": 11.519, "b": 4.411, "c": 7.71, "beta": 101.69}, "sites": [["Ba", "4i", 0.1726, 0, 0.2976], ["Ni", "4i", 0.4647, 0, 0.3572], ["N", "4i", 0.3549, 0, 0.9935], ["N", "4i", 0.3755, 0, 0.5303], ["N", "4i", 0.4014, 0, 0.1404]], "relaxed_in": "r²SCAN", "starting_structure": "a calculated one from the Alexandria database"}, "ground_state": {"method": "r²SCAN", "program": "dft", "energy_above_hull_meV_per_atom": 55, "magnetic_order": "none"}, "notes_on_the_results": {"notes": ["The conductivity isn't settled, since the calculation gives its phonons a mean width of 12.2% of their frequencies, which is too wide for the method, whose limit is 8%. That width may be the method's error, since the crystal has stiff bonds, with phonons up to 1996 cm⁻¹, and where such bonds swing, as in a molecular ion, this method can overstate four-phonon scattering. Without four-phonon scattering, whose calculated rates are unsure once they are so high, the mean width would be 3.0%. The fitted force constants give no imaginary phonon.", "The solution itself came to 1.15 W/(m K), as a mean over directions. That and the figures below may be far off, and count as no values. In our tests, crystals that were too anharmonic mostly came out at 0.4 to 0.9 times their measured conductivities, but CuI at 4 times. The force constants were fitted to the forces in 142 randomly displaced supercells, with Born charges found by perturbation theory with r²SCAN.", "By direction, the solution came to 1.75 W/(m K) along a, 0.73 along b and 0.98 along c.", "The heat capacity is 1.67 MJ/(m³ K). In displacements as large as classical thermal motion's, the cubic forces are 18% of the harmonic ones. The strongest bonds set that figure, which says little of a loosely held atom. Over all the modes, most of which carry little heat, the phonons' widths are on average 12.2% of their frequencies, and would be 3.0% without four-phonon scattering. Four-phonon collisions make 38% of the scattering of those that carry the heat.", "Half of the heat is carried by phonons below 35 cm⁻¹, and nine tenths below 93, in a spectrum that reaches 1996 and whose widest gap runs from 701 to 1899. Half is carried by free paths of over 11 nm, in modes that hold 0.96% of the heat capacity. Half is carried by phonons that are faster than 1.9 km/s, and half by those that live longer than 5.1 ps. These medians follow whichever modes still carry the heat, so more scattering can raise them. Those figures are of the mean over directions. In the worst one, half of the heat is carried by modes that hold 0.86% of the heat capacity, and the carriers' velocities have a median component that way of 1.1 km/s, and their lifetimes a median of 4.5 ps. In the best, those are 0.51%, 2.3 km/s and 5.1 ps.", "By frequency, in steps of 20 cm⁻¹ from zero, the shares of the heat are 15, 41, 22, 9, 6 and 3%, with 5% above 120. By branch, counted from the lowest at each wavevector, the first 6 carry 22, 26, 34, 4, 3 and 3%, and the other 24 together 8%.", "These are the 8 modes with the largest shares of the heat on this mesh of 910 wavevectors, each with its number of equivalent wavevectors, its frequency, speed and lifetime, and their joint share: branch 3 at q = (1/5, 0, 0), ×2, 26 cm⁻¹, 4.4 km/s, 47 ps, 8.5%; branch 3 at q = (1/5, 1/13, 0), ×4, 30 cm⁻¹, 3.8 km/s, 16 ps, 3.9%; branch 3 at q = (0, 1/13, 0), ×2, 18 cm⁻¹, 3.1 km/s, 24 ps, 2.1%; branch 3 at q = (1/5, 0, −1/7), ×2, 30 cm⁻¹, 3.9 km/s, 11 ps, 1.7%; branch 2 at q = (0, 1/13, 1/7), ×4, 17 cm⁻¹, 1.9 km/s, 24 ps, 1.6%; branch 1 at q = (1/5, 1/13, −1/7), ×4, 16 cm⁻¹, 1.6 km/s, 33 ps, 1.4%; branch 3 at q = (1/5, 1/13, −1/7), ×4, 33 cm⁻¹, 3.5 km/s, 7.0 ps, 1.4%; branch 3 at q = (2/5, 0, 0), ×2, 50 cm⁻¹, 4.1 km/s, 11 ps, 1.3%. The modes nearest Γ also stand for the longer waves that the mesh misses, so their shares, and those of the lowest frequencies, depend on the mesh. The four-phonon rates are sampled at random, so the lifetime and share of a mode that is scattered mostly that way can be far off.", "It would be 73% higher without four-phonon scattering, the same with one isotope of each element, and 1% lower by relaxation times, which treat every collision as resisting the flow. Tunnelling between modes gives 22% of it, or 0.25 W/(m K), which is left out of the shares of the heat above. Our own correction for the longest sound waves, which phono3py's mesh samples poorly, gives 10% of the conductivity. In grains of 100 nm, whose walls scatter every phonon, it is 0.97 W/(m K), or 84% as much. That includes 0.25 W/(m K) of tunnelling, which was calculated again with the walls' scattering added to the modes' widths. Of the heat in those grains, tunnelling aside, half is carried below 42 cm⁻¹ and nine tenths below 95, and the lowest three branches carry 78%. With tunnelling, the conductivity within such a grain is 1.39 W/(m K) along a, 0.62 along b and 0.88 along c. Tunnelling isn't calculated again for the mean values without four-phonon scattering and with one isotope of each element, but is held at 0.25 W/(m K).", "By the fitted force constants, the lowest optical mode at Γ is 83 cm⁻¹, moving the atoms mostly along a, with 97% of its kinetic energy on Ba; and the lowest mode of the waves that double the cell, at q = (0, 0, 1/2), is 23 cm⁻¹, moving the atoms mostly along a, with 64% of its kinetic energy on Ba and 27% on Ni. Under 40 cm⁻¹ the fit can be off by tens of cm⁻¹, and can hide a weak instability. A mode can be low because its atoms are heavy, so these shares needn't show which atom is held most loosely.", "At 300 K its phonons are strongly damped. Heat then also shifts their frequencies, which is left out, and can change the value by a third or more. The widths and the four-phonon share may be too high, and the conductivity too low, since the crystal has stiff bonds, with phonons up to 1996 cm⁻¹, and where such bonds swing, as in a molecular ion, this method can overstate four-phonon scattering.", "A separate calculation of its harmonic spectrum, by frozen waves, found no imaginary mode at its own wavevectors.", "The remaining notes are on the crystal's structure and ground state.", "At its size, the gap in r²SCAN is typically 20 to 40% too narrow, by our tests, and can be under half the real one."]}, "run_times": {"this_property": ["Drawing of randomly displaced supercells: 1 s on 4 vCPUs (Intel Xeon).", "r²SCAN single point, 84 runs: from 8 s (40 atoms, 12 k-points) to 26 s (50 atoms, 3×3×3 k-mesh) on 16 vCPUs (AMD EPYC), summing to 17 min.", "r²SCAN single point, 62 runs: from 16 s (30 atoms, 2×2×2 k-mesh) to 32 s (30 atoms, 16 k-points) on 4 vCPUs (AMD EPYC), summing to 24 min.", "r²SCAN DFPT permittivity and Born charges with their ground state (10 atoms, 200 k-points, further k-points of its own for the field's response): 23 s on 16 vCPUs (AMD EPYC).", "phono3py and FourPhonon, phonon Boltzmann transport with three-phonon scattering and randomly sampled four-phonon processes, after a fit of force constants to given forces (10 atoms, 910 three-phonon q-points): 4.3 min on 16 vCPUs (AMD EPYC).", "Together these used 7.2 vCPU-hours."]}}